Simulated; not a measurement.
{"formula": "Pb2ZrF8", "space_group": "Pnma", "property": "refractive index and optical absorption", "method": {"name": "r²SCAN with spin–orbit coupling, by independent particles, with the shift that would give HSE06's gap without the coupling, and without excitons, local fields or phonons", "program": "dft", "known_error": "In our tests it missed 15 measured gaps of compounds of Tl, Pb or Bi by 0.4 eV on average, mostly too low, and eight refractive indices were 4% too high."}, "notes": ["Each transition is smeared by 0.1 eV, which limits how well an onset is placed.", "In our tests on five halides of Tl or Pb, HSE06's gap with the coupling was 0.4 to 1.0 eV narrower than the measured one.", "The remaining notes are on the crystal's structure and ground state.", "The gap of a halide in r²SCAN is typically 25 to 35% too narrow, by our tests.", "With spin–orbit coupling a gap in r²SCAN is usually too narrow, so it needn't be nearer the real one than the gap without."], "caution": "The crystal's structure or ground state is in some doubt; see the notes after the results.", "values": {"refractive_index_at_long_wavelengths": 1.78, "electronic_permittivity": 3.17, "refractive_index_at_589_nm": 1.81, "refractive_index_at_589_nm_by_polarisation": {"along a": 1.8, "along b": 1.82, "along c": 1.81}, "birefringence_at_long_wavelengths": 0.019, "birefringence_at_589_nm": 0.021, "abbe_number": 42, "onset_of_direct_absorption_at_1_per_μm_eV": 6.34, "onset_above_band_gap_eV": 0.0, "onset_of_direct_absorption_at_10_per_μm_eV": 6.34, "direct_absorption_at_589_nm_per_μm": 0, "efficiency_of_an_ideal_solar_cell_0.5_μm_thick_by_direct_absorption_percent": 0.0}, "structure": {"cell": {"a": 9.584, "b": 5.474, "c": 11.628}, "sites": [["Pb", "4c", 0.0313, 0.25, 0.1673], ["Pb", "4c", 0.151, 0.25, 0.5601], ["Zr", "4c", 0.2587, 0.25, 0.8598], ["F", "4c", 0.3517, 0.25, 0.0262], ["F", "4c", 0.3566, 0.25, 0.6862], ["F", "8d", 0.093, 0.0183, 0.3597], ["F", "8d", 0.1421, 0.0038, 0.9622], ["F", "8d", 0.1476, 0.0093, 0.7512]], "relaxed_in": "r²SCAN", "starting_structure": "a calculated one from the Materials Project"}, "ground_state": {"method": "r²SCAN", "program": "dft", "energy_above_hull_meV_per_atom": 4, "magnetic_order": "none"}, "notes_on_the_results": {"notes": ["Every transition is moved up by 0.93 eV, which without the coupling would make the least direct gap 7.00 eV, as in HSE06. The coupling narrows r²SCAN's least direct gap by 0.65 eV, to 5.41 eV, which the shift makes 6.34 eV. The band gap is taken as 6.34 eV too, since the change in r²SCAN's would leave the one in HSE06 at 6.39 eV, above that direct gap.", "Up to 13 eV, the mean ε₂, smoothed by 0.1 eV, has peaks of 4.0 at 6.8 eV and 4.9 at 10.0 eV.", "Without the coupling, by the same functional and shift, absorption would reach 1 per μm at 7.00 eV, which is 0.01 eV above its band gap of 6.99 eV; the index at 589 nm would be 1.79; the Abbe number would be 48.2; a film's efficiency would be 0.0%.", "The remaining notes are on the crystal's structure and ground state.", "The ground state's band edges weren't searched for again with spin–orbit coupling, so its gap with that may be too wide."]}, "run_times": {"this_property": ["r²SCAN single point (44 atoms, 16 k-points): 17 s on 4 vCPUs (AMD EPYC).", "r²SCAN single point (44 atoms, 72 k-points): 13 s on 16 vCPUs (AMD EPYC).", "HSE06 single point with band energies (44 atoms, 8 k-points, bands at 8 k-points): 69 s on 16 vCPUs (AMD EPYC).", "r²SCAN+SOC single point with band energies (44 atoms, 16 k-points, with a search for the band edges over many further k-points): 69 s on 16 vCPUs (AMD EPYC).", "r²SCAN+SOC single point with independent-particle optics (44 atoms, 72 k-points, 576-point k-mesh for the optics, 704 bands): 27 min on 16 vCPUs (AMD EPYC).", "r²SCAN single point with independent-particle optics, 2 runs (44 atoms, 352 bands): 61 s (45 k-points, k·p interpolation between the k-points) and 2.6 min (72 k-points, 576-point k-mesh for the optics) on 16 vCPUs (AMD EPYC).", "Together these used 9.0 vCPU-hours."]}}